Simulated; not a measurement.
{"formula": "SrHI", "space_group": "P4/nmm", "property": "electronic permittivity and Born charges", "method": {"name": "HSE06 perturbation theory, with the ions held, on the structure from r²SCAN+rVV10", "program": "dft", "known_error": "In our tests of HSE06 on 19 crystals without moments, the electronic permittivity was typically 2% from the measured one, and at worst 35% too low."}, "notes": ["The indices and the reflectance, at normal incidence, hold well below the gap and above the vibrations, and the polarisability is by Clausius and Mossotti's relation. A single permittivity is a mean over directions, and the single index and the reflectance follow from the mean electronic permittivity. The principal indices are listed lowest first, and the birefringence is their spread.", "Tensors have x along a and y in the plane of a and b, and a Born tensor is that of the atom at its site's listed position, with a row for each direction of the field.", "The structure's stability wasn't tested in HSE06.", "The values leave out spin–orbit coupling.", "The remaining notes are on the crystal's structure and ground state.", "The gap in r²SCAN+rVV10 is typically 20 to 30% too narrow, by our tests.", "With spin–orbit coupling a gap in r²SCAN+rVV10 is usually too narrow, so it needn't be nearer the real one than the gap without."], "structure": {"origin_choice": 2, "cell": {"a": 4.303, "c": 8.381}, "sites": [["Sr", "2c", 0.25, 0.25, 0.1551], ["H", "2a", 0.75, 0.25, 0], ["I", "2c", 0.25, 0.25, 0.6678]], "relaxed_in": "r²SCAN+rVV10", "starting_structure": "a calculated one from the Materials Project"}, "values": {"electronic_permittivity": 4.02, "refractive_index": 2.01, "principal_refractive_indices": [2.004, 2.007, 2.007], "birefringence": 0.003, "reflectance_below_the_gap": 0.112, "electronic_polarisability_Å3_per_formula_unit": 9.3, "electronic_permittivity_tensor": [[4.03, 0, 0], [0, 4.03, 0], [0, 0, 4.01]], "born_charges_e": [{"site": "Sr", "mean": 2.3, "tensor": [[2.36, 0, 0], [0, 2.36, 0], [0, 0, 2.16]]}, {"site": "H", "mean": -1.05, "tensor": [[-1.05, 0, 0], [0, -1.05, 0], [0, 0, -1.04]]}, {"site": "I", "mean": -1.25, "tensor": [[-1.31, 0, 0], [0, -1.31, 0], [0, 0, -1.12]]}]}, "ground_state": {"method": "r²SCAN+rVV10", "program": "dft", "energy_above_hull_meV_per_atom": 0, "magnetic_order": "none"}, "run_times": {"this_property": ["HSE06 single point (6 atoms, 16 k-points): 7 s on 16 vCPUs (Intel Xeon).", "HSE06 DFPT permittivity and Born charges with their ground state (6 atoms, 16 k-points, 16-point k-mesh for the field's response in a reduced basis, 400-point k-mesh for the sum of the electric susceptibility, 3×3×3 k-mesh for the exact exchange in that response): 8.6 min on 16 vCPUs (Intel Xeon).", "Together these used 2.3 vCPU-hours."]}}